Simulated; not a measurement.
{"formula": "LiGe2N3", "space_group": "Cmc2_1", "property": "surface energy and band edges", "of": {"face": "(0 0 1)", "terminations": ["LiGe2, with N at 0.51 Å beneath it as cut", "2 N, with N at 0.15 Å beneath it as cut"]}, "method": {"name": "r²SCAN on a slab", "program": "dft"}, "notes": ["The cut breaks 7.6 Ge–N (1.88 Å) and 3.8 Li–N (2.05 Å) bonds per nm², for the two new faces together.", "The slab's two sides differ, so its energy and stress are their means, and any pair of numbers is in the order of the terminations.", "The slab is bare and stoichiometric. A learned potential (PET-OMat) chose its cut.", "The remaining notes are on the crystal's structure and ground state.", "The gap in r²SCAN is typically 20 to 30% too narrow, by our tests."], "caution": "Some of these results are doubtful; see the notes after them.", "values": {"mean_surface_energy_J_per_m2": null, "ionisation_energy_eV": null, "electron_affinity_eV": null}, "structure": {"cell": {"a": 9.542, "b": 5.514, "c": 5.046}, "sites": [["Li", "4a", 0, 0.158, 0], ["Ge", "8b", 0.1635, 0.3332, 0.4952], ["N", "4a", 0, 0.2016, 0.5971], ["N", "8b", 0.1874, 0.3518, 0.1269]], "relaxed_in": "r²SCAN", "starting_structure": "a calculated one from the Materials Project", "slab": {"atoms": 48, "thickness_A": 20.2, "surface_cell": {"a": 5.51, "b": 5.51, "gamma": 120.0}}}, "ground_state": {"method": "r²SCAN", "program": "dft", "energy_above_hull_meV_per_atom": 0, "magnetic_order": "none"}, "notes_on_the_results": {"notes": ["As cut, the slab has an electric field inside, from a polar cut or from charge that passes between its sides, and it wasn't relaxed. Another termination of this face needn't have one. Such a field tilts a slab's levels, and makes its energy depend on its thickness. So its figures are unreliable, and none is given as a value."], "on_the_method": {"known_error": "None applies, since it gives no value."}}, "run_times": {"this_property": ["The learned potential PET-OMat, first guess at the structure, which DFT may not use (12 atoms): 7 s on 4 vCPUs (AMD EPYC).", "The learned potential PET-OMat, screening and relaxations of candidate slabs, 4 runs (at most 128 atoms): from 99 s (1 face) to 9.1 min (12 faces) on 16 vCPUs (AMD EPYC), summing to 16 min.", "r²SCAN relaxation in a fixed cell, 2 runs (cell with vacuum): 41 s (48 atoms, 8 k-points, 6 steps) and 73 s (36 atoms, 12 k-points, 5 steps) on 4 vCPUs.", "r²SCAN single point, 4 runs: from 12 s (12 atoms, 108 k-points) to 48 s (48 atoms, 12 k-points, cell with vacuum) on 4 vCPUs (Intel Xeon), summing to 1.8 min.", "r²SCAN relaxation in a fixed cell, 4 runs (cell with vacuum): from 14 s (36 atoms, 12 k-points, 5 steps) to 28 s (72 atoms, 8 k-points, 5 steps) on 16 vCPUs (AMD EPYC), summing to 91 s.", "r²SCAN single point, 6 runs: from 12 s (12 atoms, 1,300 k-points) to 56 s (48 atoms, 100 k-points, cell with vacuum) on 16 vCPUs (AMD EPYC), summing to 2.6 min.", "r²SCAN single point, 6 runs: from 9 s (12 atoms, 80 k-points) to 41 s (36 atoms, 16 k-points, cell with vacuum) on 4 vCPUs (AMD EPYC), summing to 2.3 min.", "r²SCAN single point with band energies, 3 runs (cell with vacuum): from 45 s (60 atoms, 16 k-points, bands at 28 k-points) to 56 s (72 atoms, 12 k-points, bands at 18 k-points) on 16 vCPUs (AMD EPYC), summing to 2.5 min.", "r²SCAN single point with band energies, 2 runs (12 atoms, bands at 1 k-point): 7 s (48 k-points) and 8 s (64 k-points) on 4 vCPUs (AMD EPYC).", "HSE06 single point with band energies (12 atoms, 48 k-points, bands at 2 k-points): 17 s on 16 vCPUs (AMD EPYC).", "HSE06 single point, 3 runs (cell with vacuum): from 45 s (36 atoms, 9 k-points) to 56 s (48 atoms, 6 k-points) on 16 vCPUs (AMD EPYC), summing to 2.5 min.", "Together these used 7.1 vCPU-hours.", "These runs were for 4 cuts of its faces together."]}}